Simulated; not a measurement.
{"formula": "Sr2BiRhO6", "space_group": "C2/m", "property": "Bader charges", "method": {"name": "r²SCAN, with Bader's analysis of the density", "program": "our DFT code", "known_error": "In our tests on over 100 crystals, our DFT code's and VASP's mean charges of an element differed by 0.01 e in the median, and by about 0.3 e at most, in perchlorates, where our DFT code's match a calculation with all the electrons."}, "notes": ["A Bader charge is not an oxidation state: in a salt it's usually smaller, and in an alloy it also counts how the atoms share the space.", "Our own script averages the atoms' charges, and gives any maximum of the density on a bond between two like atoms of a non-metal or metalloid to those atoms.", "The values leave out spin–orbit coupling."], "caution": "The crystal's structure or ground state is in some doubt; see the notes after the results.", "values": {"mean_charges_e": {"Sr": 1.63, "Bi": 2.41, "Rh": 1.47, "O": -1.19}, "mean_basin_volumes_Å3": {"Sr": 16.1, "Bi": 13.0, "Rh": 11.6, "O": 13.0}}, "structure": {"cell": {"a": 9.889, "b": 5.708, "c": 5.858, "beta": 125.34}, "sites": [["Sr", "4i", 0.2459, 0, 0.7351], ["Bi", "2a", 0, 0, 0], ["Rh", "2d", 0, 0.5, 0.5], ["O", "4i", 0.2575, 0, 0.1673], ["O", "8j", 0.053, 0.2551, 0.3087]], "relaxed_in": "r²SCAN", "starting_structure": "a calculated one, made by putting other elements into a structure from the Materials Project or the Crystallography Open Database and relaxing it with the learned potential PET-OMat"}, "ground_state": {"method": "r²SCAN", "program": "our DFT code", "energy_above_hull_meV_per_atom": 38, "magnetic_order": "none"}, "notes_on_the_results": {"notes": ["The remaining notes are on the crystal's structure and ground state.", "In r²SCAN, a gap as narrow as this crystal's is often half the real one, or less."]}, "run_times": {"this_property": ["Our DFT code, r²SCAN single point with Bader charges (10 atoms, 300 k-points): 17 s on 4 vCPUs (AMD EPYC)."]}}